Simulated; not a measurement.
{"formula": "CrCl2", "space_group": "Pnnm", "property": "lattice thermal conductivity", "of": {"temperature_K": 300}, "method": {"name": "the phonons' Boltzmann equation with three-phonon, four-phonon and isotope scattering but none by spins, and wave-like tunnelling between branches, on forces from r²SCAN+U", "program": "The DFT code, phono3py 4.13 and FourPhonon 1.3, with our own scripts for the force constants", "known_error": "In our test of r²SCAN near 300 K on 7 crystals with such strongly damped phonons, it was typically a factor of 1.4 from the measured value, and mostly too low. None of those was a metal or a magnet, or held hydrogen."}, "notes": ["The conductivity is a mean over directions, for the perfect lattice as it is at 0 K, whether or not that survives to this temperature.", "The force constants were fitted to the forces in 76 randomly displaced supercells, with Born charges found by perturbation theory with PBEsol+U, on the crystal as relaxed in that, with a U of 2.8 eV on Cr.", "The strongest bonds set the cubic forces' share, which says little of a loosely held atom.", "The carriers' medians are weighted by the heat that each mode carries, and that of the free path needn't be the product of the other two. These medians follow whichever modes still carry the heat, so more scattering can raise them.", "The carriers' speed along a direction is only its part that way, and the figures that name no direction are of the mean.", "Branches are counted from the lowest at each wavevector.", "The phonons' mesh has 1,881 wavevectors, and a listed mode's share of the heat is that of all its equivalent wavevectors together. The modes nearest Γ also stand for the longer waves that the mesh misses, so their shares, and those of the lowest frequencies, depend on the mesh. The four-phonon rates are sampled at random, so the lifetime and share of a mode that is scattered mostly that way can be far off.", "Tunnelling between branches is in the conductivity, and is left out of the shares of the heat and of the medians.", "The heat capacity and the diffusivity too are the vibrations' alone.", "Wavevectors q are in the reciprocal axes of the conventional cell.", "The remaining notes are on the crystal's structure and ground state.", "In our tests on five chlorides and bromides, the gap in r²SCAN with a U was up to 1.5 eV too narrow.", "r²SCAN+U can choose the wrong magnetic order, or give one to a crystal that really has none."], "caution": "Some of these results are doubtful; see the notes after them.", "values": {"conductivity_W_per_m_K": 2.3, "conductivity_by_axis_W_per_m_K": {"a": 0.71, "b": 0.75, "c": 5.3}, "isotopically_pure_conductivity_W_per_m_K": 2.3, "conductivity_in_100_nm_grains_W_per_m_K": 1.9, "conductivity_by_axis_within_one_100_nm_grain_W_per_m_K": {"a": 0.59, "b": 0.63, "c": 4.5}, "frequency_below_which_heat_is_carried_in_100_nm_grains_cm-1": {"50%": 82, "90%": 163}, "percent_of_heat_by_the_lowest_three_branches_in_100_nm_grains": 40, "lattice_thermal_diffusivity_mm2_per_s": 1.4, "isochoric_heat_capacity_MJ_per_m3_K": 1.64, "heat_carriers": {"median_free_path_nm": 6.6, "median_speed_km_per_s": 2.4, "median_lifetime_ps": 2.5, "percent_of_heat_capacity_that_carries_half_the_heat": 4.1}, "heat_carriers_along_the_best_direction": {"median_speed_km_per_s": 2.6, "median_lifetime_ps": 2.2, "percent_of_heat_capacity_that_carries_half_the_heat": 3.5}, "heat_carriers_along_the_worst_direction": {"median_speed_km_per_s": 1.3, "median_lifetime_ps": 5.6, "percent_of_heat_capacity_that_carries_half_the_heat": 0.66}, "frequency_below_which_heat_is_carried_cm-1": {"50%": 69, "90%": 151}, "percent_of_heat_by_frequency_cm-1": {"0 to 50": 40, "50 to 100": 31, "100 to 150": 19, "150 to 200": 3, "200 to 250": 3, "250 to 300": 1, "over 300": 4}, "percent_of_heat_by_branch": {"1": 14, "2": 12, "3": 21, "4": 5, "5": 4, "6": 8, "7 to 18": 36}, "modes_that_carry_the_most_heat": [{"branch": 3, "at": "q = (0, 0, 1/19)", "equivalent_wavevectors": 2, "frequency_cm-1": 28, "speed_km_per_s": 5.5, "lifetime_ps": 52, "percent_of_heat": 4.3}, {"branch": 3, "at": "q = (1/11, 0, 1/19)", "equivalent_wavevectors": 4, "frequency_cm-1": 30, "speed_km_per_s": 5.2, "lifetime_ps": 22, "percent_of_heat": 2.9}, {"branch": 3, "at": "q = (0, 1/9, 1/19)", "equivalent_wavevectors": 4, "frequency_cm-1": 32, "speed_km_per_s": 5.0, "lifetime_ps": 19, "percent_of_heat": 2.4}, {"branch": 3, "at": "q = (1/11, 1/9, 1/19)", "equivalent_wavevectors": 8, "frequency_cm-1": 34, "speed_km_per_s": 4.5, "lifetime_ps": 11, "percent_of_heat": 1.9}, {"branch": 1, "at": "q = (1/11, 0, 0)", "equivalent_wavevectors": 2, "frequency_cm-1": 8, "speed_km_per_s": 1.6, "lifetime_ps": 130, "percent_of_heat": 1.0}, {"branch": 1, "at": "q = (0, 1/9, 0)", "equivalent_wavevectors": 2, "frequency_cm-1": 10, "speed_km_per_s": 1.8, "lifetime_ps": 71, "percent_of_heat": 0.7}, {"branch": 3, "at": "q = (2/11, 0, 1/19)", "equivalent_wavevectors": 4, "frequency_cm-1": 36, "speed_km_per_s": 4.2, "lifetime_ps": 9.3, "percent_of_heat": 0.6}, {"branch": 1, "at": "q = (1/11, 1/9, 1/19)", "equivalent_wavevectors": 8, "frequency_cm-1": 14, "speed_km_per_s": 1.6, "lifetime_ps": 25, "percent_of_heat": 0.6}], "heat_capacity_weighted_anharmonic_linewidth_percent_of_frequency": 4.1, "that_linewidth_without_four_phonon_scattering_percent": 1.9, "cubic_forces_at_classical_thermal_displacements_percent_of_harmonic": 22, "four_phonon_percent_of_heat_carrying_phonons_scattering": 35, "tunnelling_percent_of_conductivity": 6}, "structure": {"cell": {"a": 6.046, "b": 6.71, "c": 3.472}, "sites": [["Cr", "2a", 0, 0, 0], ["Cl", "4g", 0.2765, 0.3607, 0]], "relaxed_in": "r²SCAN+U (U = 1 eV on Cr)", "starting_structure": "a measured one from the Crystallography Open Database"}, "ground_state": {"method": "r²SCAN+U", "program": "dft", "energy_above_hull_meV_per_atom": 0, "magnetic_order": "antiferromagnetic"}, "notes_on_the_results": {"notes": ["The forces are those of the antiferromagnetic state that was calculated, at 0 K. Its spins or orbitals then have less symmetry than the crystal, so the fit averages the force constants over their domains, and misses the harmonic forces by 1.4%. Heat that the spins carry is left out, and so is their scattering of phonons. That scattering would lower the lattice's part, above all where the spins are disordered. In our test at 300 K, MnF₂, MnO and MnTe, and NiO and Fe₂O₃ with a U, came out at 0.7 to 1.4 times their measured conductivities, but Cr₂O₃ at 3.4 times.", "The conductivity would be 95% higher without four-phonon scattering, and 3% lower in the relaxation-time approximation. The rise without four-phonon scattering is more than those collisions' share suggests, partly since it rests on modes with little other scattering, which are sampled coarsely.", "Our own correction for the longest sound waves, which phono3py's mesh samples poorly, gives 6% of the conductivity.", "The grains' walls are taken to scatter every phonon. The conductivity in grains includes 0.14 W/(m K) of tunnelling, which was calculated again with the walls' scattering added to the modes' widths. The values by axis within one grain include tunnelling.", "Tunnelling isn't calculated again for the mean values without four-phonon scattering and with one isotope of each element, but is held at 0.14 W/(m K).", "By the fitted force constants, the lowest optical mode at Γ is 57 cm⁻¹, with 100% of its kinetic energy on Cl; and the lowest mode of the waves that double the cell, at q = (1/2, 1/2, 0), is 42 cm⁻¹, moving the atoms mostly along c, with 55% of its kinetic energy on Cl and 45% on Cr. A mode can be low because its atoms are heavy, so these shares needn't show which atom is held most loosely.", "At 300 K its phonons are strongly damped. Heat then also shifts their frequencies, which is left out, and can change the value by a third or more.", "A separate calculation of its harmonic spectrum, by frozen waves, found no imaginary mode at its own wavevectors.", "The remaining notes are on the crystal's structure and ground state.", "The lowest calculated mixture of competing phases rests on the fitted energy of Cr, with which that metal's compounds are usually off by 0.1 eV for each of its atoms, and seldom by over 0.3. Alloys and other metal-rich compounds of Cr are left out in r²SCAN+U, and one of them might lower the mixture.", "In its magnetic order, a distortion strains the crystal by up to 0.6%, which is averaged out in the structure that is given."]}, "run_times": {"this_property": ["Drawing of randomly displaced supercells: 1 s on 4 vCPUs (AMD EPYC).", "r²SCAN+U single point, 80 runs (spin-polarised): from 15 s (36 atoms, 2×2×2 k-mesh) to 80 s (60 atoms, 12 k-points) on 16 vCPUs, summing to 44 min.", "PBEsol+U single point, 4 runs (12 atoms, spin-polarised): from 6 s (3×3×3 k-mesh, light settings) to 9 s (36 k-points) on 4 vCPUs (AMD EPYC), summing to 29 s.", "PBEsol+U search for the lowest filling of the orbitals, 2 runs (12 atoms, 12 k-points, spin-polarised, light settings): 4 s each on 4 vCPUs (AMD EPYC).", "PBEsol+U relaxation, 2 runs (12 atoms, spin-polarised): 8 s (150 k-points, 2 steps) and 10 s (36 k-points, 7 steps) on 16 vCPUs (AMD EPYC).", "PBEsol+U single point with band energies, 3 runs (12 atoms, 150 k-points, spin-polarised): from 10 s (bands at 15 k-points) to 16 s (bands at 89 k-points) on 16 vCPUs (AMD EPYC), summing to 38 s.", "PBEsol+U DFPT permittivity and Born charges with their ground state (12 atoms, 60 k-points, further k-points of its own for the field's response, spin-polarised): 24 s on 16 vCPUs (AMD EPYC).", "phono3py and FourPhonon, phonon Boltzmann transport with three-phonon scattering and randomly sampled four-phonon processes, after a fit of force constants to given forces (6 atoms, 1,881 three-phonon q-points): 3.5 min on 16 vCPUs (Intel Xeon).", "Together these used 13 vCPU-hours."]}}